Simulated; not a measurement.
{"formula": "Sc4Mg3Fe", "space_group": "P4/mmm", "property": "orbital make-up of the electronic states", "method": {"name": "r²SCAN, with Löwdin's projections of the states", "program": "our DFT code", "known_error": "In our tests on 61 crystals, our DFT code and VASP agreed within 0.05 eV on a centre and 1 point on a share nine times in ten, but another choice of orbitals often changes a share by 10 to 60% of itself, and typically moves a centre by 0.1 eV, or by 0.3 for an early metal's d and 0.7 for a metal's p."}, "notes": ["Our DFT code projects the states on free atoms' orbitals, made orthogonal by Löwdin's method, and our own script averages over energy, so counts and shares are approximate.", "A shell's centre is the mean energy of the middle 80% of its filled states, over all its element's atoms, and its marks are the means around their 10% and 90% points. Its count includes its share of the bonds, so a formally empty shell has one too.", "Energies are from the Fermi level, and states are counted down to −12 eV, or −17 for Sc 3d. A shell may have gaps between its marks, so its centre is a mean and needn't be a level. Weight in a distant band can pull a mark far out, and the centre too.", "Densities of states are of both spins, and are converged to about 5%, except beside narrow peaks and in dips. Those at the Fermi level are averaged over about 0.1 eV, so beside a steep edge they take in its tail.", "The rest of the states lies in shells that aren't named, such as most elements' outer s, or in no orbital, as between the atoms. Most metals' empty p shells aren't projected on, so their neighbours' counts and shares take in part of that weight.", "The d shell of Sc is wide enough to take in part of the neighbours' states, so its weight in the filled states and at the Fermi level can be too high.", "The remaining notes are on the crystal's structure and ground state.", "r²SCAN puts the magnetic metals Cr, Fe and Co too low in energy beside many of their compounds, so one that has been made can seem unstable, most of all where that element is among its competing phases.", "r²SCAN can give a metal moments that are too large, or that the real one lacks, and can choose the wrong order."], "caution": "The crystal's structure or ground state is in some doubt; see the notes after the results.", "values": {"filled_shells": {"Sc 3d": {"electrons_per_atom": 2.0, "centre_eV": -1.13, "lower_mark_eV": -2.8, "upper_mark_eV": -0.2}, "Fe 3d": {"electrons_per_atom": 6.9, "centre_eV": -1.8, "lower_mark_eV": -2.9, "upper_mark_eV": -0.4}}, "states_at_the_fermi_level_per_eV_per_atom": 0.76, "mean_states_per_eV_per_atom_in_ranges_from_the_fermi_level": {"−1.5 to 0 eV": 0.92, "−0.3 to 0 eV": 0.98, "0 to 0.3 eV": 0.99, "0 to 1.5 eV": 0.94}, "shares_at_the_fermi_level_percent": {"Sc 3d": 60, "Fe 3d": 19, "the rest": 21}, "states_at_the_fermi_level_per_eV_per_atom_of_its_element": {"Sc 3d": 0.91, "Fe 3d": 1.19}}, "structure": {"cell": {"a": 3.25, "c": 16.458}, "sites": [["Sc", "2g", 0, 0, 0.1354], ["Sc", "2g", 0, 0, 0.4079], ["Mg", "1c", 0.5, 0.5, 0], ["Mg", "2h", 0.5, 0.5, 0.2687], ["Fe", "1d", 0.5, 0.5, 0.5]], "relaxed_in": "r²SCAN", "starting_structure": "a calculated one from the Alexandria database"}, "ground_state": {"method": "r²SCAN", "program": "our DFT code", "energy_above_hull_meV_per_atom": 37, "magnetic_order": "antiferromagnetic", "kind_of_order_is_decided_in_this_method": false}, "notes_on_the_results": {"notes": ["Within 1.5 eV of the Fermi level the density of states, per eV and atom and averaged over about 0.1 eV, is highest (1.26) at +1.35 eV. Within 1.5 eV of the Fermi level it is lowest (0.63) at the lower end of that range.", "The remaining notes are on the crystal's structure and ground state.", "The magnetic order is undecided, since the lowest states are too close to rank with confidence."]}, "run_times": {"this_property": ["Our DFT code, r²SCAN single point with density of states, 2 runs (16 atoms, 1,200-point k-mesh for the density of states, spin-polarised): 98 s (363 k-points) and 2.1 min (867 k-points) on 16 vCPUs (AMD EPYC)."]}}